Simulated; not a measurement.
{"formula": "Ti2B3", "space_group": "Cmcm", "property": "shifts of the vibrations at Γ with pressure", "method": {"name": "harmonic modes at Γ, from force constants by perturbation theory in r²SCAN, in cells with 2% less and more volume, with the shape and atoms relaxed", "program": "The DFT code, with our own scripts for the modes and their slopes", "known_error": "In our only test on a metal, Sb, the slope was nearly twice the measured one, while in 14 insulators without moments, half of 62 measured slopes, all under 10 cm⁻¹ per GPa, were met within 0.4."}, "notes": ["A Grüneisen parameter is −d ln ν/d ln V, and a slope is that times the frequency over the bulk modulus, both at zero pressure and 0 K.", "In our tests on 20 non-magnetic metals in r²SCAN, 1.5 times the k-points along each axis changed the highest line's Grüneisen parameter by 3% or less in 18, and by 10 and 14% in the other two.", "In our tests, two codes' Grüneisen parameters differed by up to 0.15 for lines above 170 cm⁻¹, and mostly by up to 0.4 for those from 90 to 150, and none under 90 was compared.", "The k-points can move a metal's low modes far: in our tests a denser mesh raised one by half in one metal, and made a large imaginary one real in another."], "caution": "Some of these results are doubtful; see the notes after them.", "structure": {"cell": {"a": 3.24, "b": 18.99, "c": 3.031}, "sites": [["Ti", "4c", 0, 0.0689, 0.25], ["Ti", "4c", 0, 0.796, 0.25], ["B", "4c", 0, 0.3845, 0.25], ["B", "4c", 0, 0.4769, 0.25], ["B", "4c", 0, 0.6638, 0.25]], "relaxed_in": "r²SCAN", "starting_structure": "a calculated one, made by putting other elements into a structure from the Materials Project or the Crystallography Open Database and relaxing it with the learned potential PET-OMat"}, "values": {"highest_mode_slope_cm-1_per_GPa": 4.6, "highest_mode_gruneisen_parameter": 1.24, "least_gruneisen_parameter_of_modes_from_50_cm-1": 0.96, "modes": [{"frequency_cm-1": 217, "symmetry": "B1g", "allowed_in": "Raman", "gruneisen_parameter": 1.26, "slope_cm-1_per_GPa": 1.1, "kinetic_energy_and_motion": "Ti 80%, B 20%"}, {"frequency_cm-1": 223, "symmetry": "B3g", "allowed_in": "Raman", "gruneisen_parameter": 0.96, "slope_cm-1_per_GPa": 0.9, "kinetic_energy_and_motion": "Ti 82%, B 18%"}, {"frequency_cm-1": 235, "symmetry": "B1u", "allowed_in": "infrared", "gruneisen_parameter": 1.14, "slope_cm-1_per_GPa": 1.1, "kinetic_energy_and_motion": "Ti 91%"}, {"frequency_cm-1": 236, "symmetry": "B3u", "allowed_in": "infrared", "gruneisen_parameter": 1.48, "slope_cm-1_per_GPa": 1.5, "kinetic_energy_and_motion": "Ti 89%"}, {"frequency_cm-1": 292, "symmetry": "B2u", "allowed_in": "infrared", "gruneisen_parameter": 1.48, "slope_cm-1_per_GPa": 1.8, "kinetic_energy_and_motion": "Ti 99%"}, {"frequency_cm-1": 292, "symmetry": "Ag", "allowed_in": "Raman", "gruneisen_parameter": 1.7, "slope_cm-1_per_GPa": 2.1, "kinetic_energy_and_motion": "Ti 96%"}, {"frequency_cm-1": 314, "symmetry": "B3g", "allowed_in": "Raman", "gruneisen_parameter": 1.34, "slope_cm-1_per_GPa": 1.8, "kinetic_energy_and_motion": "Ti 99%"}, {"frequency_cm-1": 321, "symmetry": "B1g", "allowed_in": "Raman", "gruneisen_parameter": 1.56, "slope_cm-1_per_GPa": 2.1, "kinetic_energy_and_motion": "Ti 97%"}, {"frequency_cm-1": 360, "symmetry": "Ag", "allowed_in": "Raman", "gruneisen_parameter": 1.57, "slope_cm-1_per_GPa": 2.4, "kinetic_energy_and_motion": "Ti 99%"}, {"frequency_cm-1": 498, "symmetry": "B2u", "allowed_in": "infrared", "gruneisen_parameter": 1.51, "slope_cm-1_per_GPa": 3.1, "kinetic_energy_and_motion": "B 74%, Ti 26%"}, {"frequency_cm-1": 504, "symmetry": "B1u", "allowed_in": "infrared", "gruneisen_parameter": 1.39, "slope_cm-1_per_GPa": 2.9, "kinetic_energy_and_motion": "B 72%, Ti 28%"}, {"frequency_cm-1": 506, "symmetry": "B3g", "allowed_in": "Raman", "gruneisen_parameter": 1.32, "slope_cm-1_per_GPa": 2.8, "kinetic_energy_and_motion": "B 81%, Ti 19%"}, {"frequency_cm-1": 511, "symmetry": "Ag", "allowed_in": "Raman", "gruneisen_parameter": 1.49, "slope_cm-1_per_GPa": 3.2, "kinetic_energy_and_motion": "B 96%"}, {"frequency_cm-1": 511, "symmetry": "B3u", "allowed_in": "infrared", "gruneisen_parameter": 1.6, "slope_cm-1_per_GPa": 3.4, "kinetic_energy_and_motion": "B 80%, Ti 20%"}, {"frequency_cm-1": 517, "symmetry": "B1u", "allowed_in": "infrared", "gruneisen_parameter": 0.99, "slope_cm-1_per_GPa": 2.2, "kinetic_energy_and_motion": "B 94%"}, {"frequency_cm-1": 519, "symmetry": "B1g", "allowed_in": "Raman", "gruneisen_parameter": 1.73, "slope_cm-1_per_GPa": 3.8, "kinetic_energy_and_motion": "B 80%, Ti 20%"}, {"frequency_cm-1": 525, "symmetry": "B3u", "allowed_in": "infrared", "gruneisen_parameter": 1.55, "slope_cm-1_per_GPa": 3.4, "kinetic_energy_and_motion": "B 84%, Ti 16%"}, {"frequency_cm-1": 565, "symmetry": "B3u", "allowed_in": "infrared", "gruneisen_parameter": 1.12, "slope_cm-1_per_GPa": 2.7, "kinetic_energy_and_motion": "B 99%"}, {"frequency_cm-1": 566, "symmetry": "B1g", "allowed_in": "Raman", "gruneisen_parameter": 1.09, "slope_cm-1_per_GPa": 2.6, "kinetic_energy_and_motion": "B 97%"}, {"frequency_cm-1": 574, "symmetry": "B1g", "allowed_in": "Raman", "gruneisen_parameter": 1.01, "slope_cm-1_per_GPa": 2.4, "kinetic_energy_and_motion": "B 100%"}, {"frequency_cm-1": 637, "symmetry": "B2u", "allowed_in": "infrared", "gruneisen_parameter": 1.16, "slope_cm-1_per_GPa": 3.1, "kinetic_energy_and_motion": "B 100%"}, {"frequency_cm-1": 754, "symmetry": "Ag", "allowed_in": "Raman", "gruneisen_parameter": 1.02, "slope_cm-1_per_GPa": 3.2, "kinetic_energy_and_motion": "B 99%; stretches B–B"}, {"frequency_cm-1": 826, "symmetry": "B3g", "allowed_in": "Raman", "gruneisen_parameter": 1.34, "slope_cm-1_per_GPa": 4.7, "kinetic_energy_and_motion": "B 99%; stretches B–B"}, {"frequency_cm-1": 828, "symmetry": "B1u", "allowed_in": "infrared", "gruneisen_parameter": 1.29, "slope_cm-1_per_GPa": 4.5, "kinetic_energy_and_motion": "B 99%; stretches B–B"}, {"frequency_cm-1": 847, "symmetry": "B2u", "allowed_in": "infrared", "gruneisen_parameter": 1.25, "slope_cm-1_per_GPa": 4.4, "kinetic_energy_and_motion": "B 99%; stretches B–B"}, {"frequency_cm-1": 878, "symmetry": "B3g", "allowed_in": "Raman", "gruneisen_parameter": 1.32, "slope_cm-1_per_GPa": 4.8, "kinetic_energy_and_motion": "B 100%; stretches B–B"}, {"frequency_cm-1": 881, "symmetry": "Ag", "allowed_in": "Raman", "gruneisen_parameter": 1.24, "slope_cm-1_per_GPa": 4.6, "kinetic_energy_and_motion": "B 100%; stretches B–B"}], "bulk_modulus_GPa": 239, "percent_change_of_axes_for_1_percent_of_volume": {"a": 0.39, "b": 0.32, "c": 0.29}}, "ground_state": {"method": "r²SCAN", "program": "dft", "energy_above_hull_meV_per_atom": 1, "magnetic_order": "none"}, "notes_on_the_results": {"notes": ["If it's really a metal, free electrons largely hide the infrared lines.", "A separate calculation of its harmonic spectrum, by frozen waves, found no imaginary mode at its own wavevectors."]}, "run_times": {"this_property": ["r²SCAN relaxation in a fixed cell, 6 runs (10 atoms, 900 k-points): from 7 s (2 steps) to 26 s (3 steps) on 16 vCPUs, summing to 1.7 min.", "r²SCAN DFPT Γ-point phonons with their ground state, 3 runs (10 atoms, 900 k-points): 9.7 to 12 min each on 16 vCPUs (Intel Xeon), summing to 32 min.", "Together these used 9.0 vCPU-hours."]}}